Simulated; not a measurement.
{"material": "amorphous Ta₅₄Ge₂₆Ti₂₀ oxide", "nominal_atomic_percent": {"Ge": 7.95, "O": 69.42, "Ta": 16.51, "Ti": 6.12}, "how_its_cells_were_made": "The learned potential PET-MAD-S 1.6 cooled 6 melts of about 99 atoms (starting temperature 3900 to 4400 K) at 85 to 97 K/ps, with its pressure corrected to DFT's, to 45% of their starting temperature, and then to 300 K in a few ps. VASP, in r²SCAN+rVV10 without spin, then relaxed each glass's atoms and volume at 0 K. Springs kept the hot anions from pairing. So fast a quench leaves more disorder than a real glass has, and the composition may really crystallise or unmix.", "cells": 6, "density": {"method": "The volume that VASP's r²SCAN+rVV10 gave after the learned potential's quench.", "known_error": "It was 4% from the measured density (root mean square) in 45 oxide glasses and dense films.", "g_per_cm3": 6.11}, "thermal_conductivity": {"method": "Calculated by the harmonic theory of Allen and Feldman, in r²SCAN+rVV10 without spin, by our plane-wave PAW DFT code. That relaxed each cell's atoms again at its volume, to 0.003 eV/Å, and found its force constants by perturbation theory, at 500 eV and Γ. They were interpolated to 4×4×4 wavevectors, with the long-ranged forces of the Born charges. A mode's diffusivity sums its couplings to the others by the heat flux, and we gave that sum's delta function a Gaussian's standard deviation of 1.1 to 1.2 meV, which is four spacings of the lower half of the modes. The modes have Bose–Einstein statistics, and the structure is frozen at every temperature. Anharmonicity, the long free paths of sound waves, any electrons' heat and a film's interfaces are left out.", "known_error": "It usually reads low, and it failed its check on films. For about 55 bulk oxide glasses at room temperature, it gave a median 0.8 of the measured value, and 0.65 to 1.1 for eight in ten. About a quarter of those were measured as diffusivities, which we multiplied by our own heat capacities. For 19 oxide and nitride films the median was 0.8 too, but that range was 0.5 to 1.6, and it predicted the changes between one laboratory's films no better than assuming none. In–Zn and In–Ga–Zn oxides read 0.45 to 0.75, and no oxide of Hf or Zr could be checked. Other temperatures are nearly unchecked, and the cold values can be much lower still, as Si₃N₄'s was at 100 K.", "numerical_tests": "In tests on three to fourteen oxide cells each, other k-points, a higher cutoff or HSE06 moved the value at 300 K by under 2%. Twice the atoms moved Al₂O₃'s by 2%, and SiO₂'s by −1 ± 8%. VASP's force constants, with our own sum, agreed within 3% in two cells.", "cautions": ["Some of these results are doubtful; see the notes after them."], "at_300_k_w_per_m_k": 0.702, "its_standard_error_over_the_cells": 0.02, "by_cell_at_300_k_w_per_m_k": {"1": 0.703, "2": 0.667, "3": 0.814, "4": 0.68, "5": 0.65, "6": 0.695}, "thermal_diffusivity_at_300_k_mm2_per_s": 0.316, "by_temperature_w_per_m_k": {"100 K": 0.364, "150 K": 0.491, "200 K": 0.582, "250 K": 0.65, "300 K": 0.702, "400 K": 0.77, "500 K": 0.811, "600 K": 0.836}, "notes_on_the_results": {"cautions": ["In cells 1 and 5, some interpolated modes away from Γ are imaginary, and are left out."]}}, "minimum_thermal_conductivity": {"method": "Cahill and Pohl's formula, for comparison, with the speeds of sound from Voigt's averages of VASP's r²SCAN+rVV10 elastic constants. For those a learned potential proposed how the ions follow a strain.", "known_error": "For about 75 oxides and nitrides, the value at 300 K was a median 1.0 times the measured one, and 0.7 to 1.6 for eight in ten. Such cells' Young's moduli average about a fifth under the measured ones, so the speeds are probably a tenth low.", "longitudinal_and_transverse_speeds_km_per_s": [4.22, 2.34], "at_300_k_w_per_m_k": 0.81, "at_high_temperature_w_per_m_k": 0.87}, "thermodynamics": {"method": "Our harmonic sums over the same r²SCAN+rVV10 modes of our DFT code, at constant volume.", "known_error": "They weren't checked against measurements. They leave out anharmonicity, expansion, the glass transition and the configurational entropy.", "heat_capacity_j_per_g_k": {"100 K": 0.152, "150 K": 0.226, "200 K": 0.284, "250 K": 0.329, "300 K": 0.363, "400 K": 0.409, "500 K": 0.437, "600 K": 0.454}, "vibrational_entropy_at_300_k_j_per_k_and_mole_of_atoms": 19.3, "zero_point_energy_mev_per_atom": 74.5}, "vibrations": {"method": "Our sums over the same harmonic r²SCAN+rVV10 modes and Allen–Feldman diffusivities of our DFT code, with the cells pooled. A participation ratio is 1 where all atoms share a mode's energy equally.", "known_error": "They weren't checked against measurements. In four cells of various glasses, VASP's wavenumbers agreed within about 5 cm⁻¹ (root mean square). So small a cell describes the lowest band poorly, and overstates a localised mode's participation ratio.", "columns": ["per cent of the modes", "their mean diffusivity in mm²/s", "per cent of the conductivity at 300 K", "their mean participation ratio at Γ", "per cent of the infrared intensity at Γ, by the Born charges of every cell"], "by_wavenumber_per_cm": {"0 to 100": [9.8, 0.541, 22.9, 0.26, 0.7], "100 to 200": [16.9, 0.352, 24.9, 0.39, 3.8], "200 to 300": [16.9, 0.314, 20.7, 0.42, 11.4], "300 to 400": [13.1, 0.258, 11.8, 0.37, 12.0], "400 to 500": [11.5, 0.192, 6.7, 0.27, 11.9], "500 to 600": [9.0, 0.184, 4.2, 0.2, 17.3], "600 to 700": [7.2, 0.234, 3.5, 0.18, 18.6], "700 to 800": [5.8, 0.252, 2.4, 0.2, 15.1], "800 to 900": [4.7, 0.329, 2.0, 0.21, 5.4], "900 to 1000": [4.6, 0.229, 1.0, 0.14, 3.4], "1000 to 1100": [0.7, 0.065, 0.0, 0.05, 0.4]}}, "dielectric_response": {"method": "Perturbation theory in r²SCAN+rVV10 by our DFT code, on a shifted 2×2×2 mesh, with the ions' part from the harmonic modes at Γ. One soft mode can dominate that part in a cell, so these are medians over every cell.", "known_error": "These weren't themselves checked against measurements. In 356 oxide cells both constants were a median 2% above those of a method in VASP, whose static constant erred by about 25% against measured oxides. That one was 1.6 to 1.8 times too high for five of nine films with much La or Zr, and only 0.4 to 0.6 of the four highest measured constants, those of Nb₂O₅, SrTa₂O₆, LaLuO₃ and a bismuth borate.", "electronic_dielectric_constant": 4.06, "static_dielectric_constant": 17.8, "mean_born_charges_e": {"Ge": 3.95, "O": -2.33, "Ta": 6.08, "Ti": 4.83}}, "run_times": ["r²SCAN+rVV10 relaxation, perturbation theory with a field and Allen–Feldman sums in our DFT code, 6 runs (98 to 102 atoms): 515 to 765 s each on 16 vCPUs (AMD EPYC)."]}